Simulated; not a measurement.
{"material": "amorphous Hf₀.₈Mg₀.₂O₁.₈ on monolayer MoSe₂", "family": "amorphous insulators on monolayer channels", "design": {"channel": "MoSe2", "host": "Hf", "guest": "Mg", "share": 0.2, "nitrogen": 0}, "what": "one periodic stack of amorphous Hf₀.₈Mg₀.₂O₁.₈ and monolayer MoSe₂, with two interfaces", "formula": "Hf36Mg9Mo12H8O85Se24", "method": "A stack is periodic, with one perfect trigonal prismatic sheet of 12 formula units between the two faces of a film of the insulator. The film was melted and quenched alone by the learned potential PET-MAD, with every mass set to 25 u, and four hydrogens on each face, which extra anions balance (two H₂O in an oxide). Restraints kept it within 21 Å, the anions apart, and each hydrogen on an anion near its face. That potential, with D3's dispersion, laid the sheet on the film and set the stack's height. Then r²SCAN+rVV10 relaxed its atoms for up to about eight steps at Γ, and r²SCAN at one other k-point lined up the sheet and the film's middle by the potentials at their atoms. The insulator's edges are medians over 6 cells of the glass alone, which PET-MAD quenched and r²SCAN relaxed. They are from PBE0 with 1/ε∞ of exact exchange, in one snapshot of PET-MAD's zero-point and 300 K vibrations. The sheet is cut from the 2H crystal, as r²SCAN+rVV10 relaxes that. Its edges are the free sheet's in HSE06, each moved as spin–orbit coupling moves r²SCAN's. The code is our DFT code, but for the crystal, the spin–orbit shifts and the glass's ε∞, which are VASP's.", "check_against_measurements": {"summary": "This method failed its check, against 20 barriers for holes by photoemission on MoS₂ and WS₂ of one or more layers. A change of insulator was 1.31 eV off (root mean square), where 0.5 was allowed and predicting no change gives 1.28. The values were 1.0 eV off, and the worst, one each of TiO₂ and ZnO, 2.5 eV. Three changes of channel on silica were 0.95 eV off, against 0.57. Six conduction edges by internal photoemission were from 0.4 eV too low to 1.4 eV too high. These figures are from before hydrogen was tethered to the anions in the melt. The channel's gap, which the barrier for electrons subtracts, is unchecked, as are the density, the permittivity and the bonds.", "properties": {}}, "caveats": ["The barriers rest on the dipoles of the film's faces, which the potential and the assumed amount of hydrogen set, and the standard errors leave that out. The potential feels no long-range field, and nothing keeps a film unpolarised. So a stack's barriers are for the film's middle, between faces whose own can differ by 2 eV. An insulator that is grown on a sheet may meet it quite differently, and its screening of the sheet's gap isn't included.", "A stack has a gap if r²SCAN gives it over 0.3 eV at its one k-point. The others are averaged in, and the mean is unsound if they are the majority.", "By our own rule, a cell is partly crystallised if its cations' strongest Bragg peak is over half a perfect crystal's. Glassy ones have 0.15 to 0.4 of it, and some lie between.", "The hybrid's gaps of these glasses can miss those of real films by about 2 eV either way. Silica's is 9.9 eV against a measured 8.9 (Afanas'ev and Stesmans, 2000).", "The quick quench leaves defects in some films, such as molecules of water, or silicon with under four anions."], "this_stack": {"electron_barrier_ev": 2.053, "hole_barrier_ev": 2.337, "r2scan_gap_at_one_k_point_ev": 2.002}, "mean_of_all_stacks": {"electron_barrier_ev": 2.124, "hole_barrier_ev": 2.266, "percent_with_a_gap": 100.0}, "partly_crystallised": false, "strongest_bragg_peak_of_the_cations": 0.236, "closest_pair_across_without_hydrogen": {"atoms": "Se–O", "angstrom": 3.08}, "hydrogens_on_no_anion": 0, "oxygens_with_two_or_more_hydrogens": 0, "quench_ps": 14.1, "structure_from_learned_potential": {"lattice_angstrom": [[11.46, 0.0, 0.0], [-5.73, 9.924, 0.0], [0.0, 0.0, 24.647]], "sites_fractional": [["Mo", 0.1851, 0.6494, 0.0641], ["Se", 0.8498, 0.3158, 0.9965], ["Se", 0.8503, 0.3157, 0.1306], ["Mo", 0.3499, 0.9821, 0.0648], ["Se", 0.0167, 0.6494, 0.9973], ["Se", 0.0181, 0.6486, 0.13], ["Mo", 0.1828, 0.1485, 0.0647], ["Se", 0.8478, 0.8119, 0.9993], ["Se", 0.8495, 0.8147, 0.132], ["Mo", 0.3496, 0.4822, 0.0649], ["Se", 0.0161, 0.1477, 0.9972], ["Se", 0.0158, 0.1485, 0.1314], ["Mo", 0.5159, 0.8149, 0.0653], ["Se", 0.1837, 0.482, 0.9971], ["Se", 0.1816, 0.4813, 0.1311], ["Mo", 0.5159, 0.3153, 0.0645], ["Se", 0.1831, 0.9822, 0.9975], ["Se", 0.1835, 0.9827, 0.1323], ["Mo", 0.6807, 0.6466, 0.0657], ["Se", 0.349, 0.3154, 0.9976], ["Se", 0.3494, 0.3151, 0.1318], ["Mo", 0.8493, 0.9816, 0.065], ["Se", 0.5162, 0.6486, 0.998], ["Se", 0.515, 0.6483, 0.1329], ["Mo", 0.6835, 0.1488, 0.064], ["Se", 0.3511, 0.8161, 0.9973], ["Se", 0.3494, 0.8157, 0.1323], ["Mo", 0.8487, 0.4816, 0.064], ["Se", 0.5158, 0.1487, 0.9973], ["Se", 0.5176, 0.1493, 0.131], ["Mo", 0.0173, 0.8161, 0.065], ["Se", 0.6817, 0.4823, 0.9974], ["Se", 0.6819, 0.4799, 0.1319], ["Mo", 0.0162, 0.3149, 0.064], ["Se", 0.6826, 0.9806, 0.9976], ["Se", 0.6836, 0.9832, 0.1317], ["O", 0.8292, 0.7898, 0.7801], ["Hf", 0.6253, 0.6114, 0.7947], ["O", 0.5645, 0.3222, 0.6632], ["O", 0.3945, 0.1463, 0.7313], ["Hf", 0.8535, 0.4735, 0.2955], ["O", 0.9144, 0.5712, 0.7523], ["Mg", 0.2982, 0.9459, 0.7522], ["Mg", 0.802, 0.1406, 0.3985], ["O", 0.0108, 0.5088, 0.251], ["O", 0.0312, 0.3356, 0.7499], ["O", 0.5131, 0.747, 0.3458], ["O", 0.3665, 0.0721, 0.6096], ["O", 0.8147, 0.0775, 0.7972], ["O", 0.2641, 0.9834, 0.3957], ["Hf", 0.7119, 0.8834, 0.3224], ["Hf", 0.8766, 0.8927, 0.433], ["Hf", 0.7831, 0.446, 0.6958], ["O", 0.156, 0.7528, 0.7642], ["Hf", 0.7755, 0.864, 0.7087], ["O", 0.2292, 0.5307, 0.5896], ["O", 0.0509, 0.289, 0.2485], ["O", 0.2376, 0.2713, 0.7315], ["O", 0.1338, 0.1268, 0.5207], ["O", 0.6483, 0.079, 0.4656], ["O", 0.1165, 0.8675, 0.2821], ["Hf", 0.6139, 0.8904, 0.4802], ["Hf", 0.4372, 0.341, 0.7251], ["O", 0.6359, 0.4647, 0.4384], ["O", 0.8008, 0.9032, 0.6253], ["O", 0.963, 0.4321, 0.351], ["Hf", 0.0098, 0.133, 0.2928], ["O", 0.1013, 0.2032, 0.8382], ["Mg", 0.7883, 0.472, 0.4826], ["O", 0.4392, 0.836, 0.4339], ["Mg", 0.3231, 0.6555, 0.5268], ["O", 0.7015, 0.7051, 0.3022], ["Mg", 0.3603, 0.5713, 0.6461], ["O", 0.7454, 0.8269, 0.5015], ["O", 0.2218, 0.5969, 0.3653], ["Hf", 0.2857, 0.0219, 0.3096], ["Hf", 0.5908, 0.0938, 0.2863], ["O", 0.8361, 0.0976, 0.3249], ["O", 0.5987, 0.9286, 0.2686], ["O", 0.8782, 0.9243, 0.8835], ["O", 0.1881, 0.527, 0.8118], ["Hf", 0.0672, 0.5041, 0.4251], ["Hf", 0.5118, 0.1234, 0.6662], ["O", 0.7572, 0.2728, 0.258], ["Hf", 0.0479, 0.7245, 0.508], ["O", 0.5011, 0.4167, 0.5295], ["Hf", 0.921, 0.7951, 0.2882], ["O", 0.2647, 0.2299, 0.4366], ["O", 0.0343, 0.7322, 0.5917], ["O", 0.4873, 0.8595, 0.5476], ["O", 0.962, 0.096, 0.4358], ["O", 0.2233, 0.9143, 0.5289], ["O", 0.4344, 0.4528, 0.659], ["Hf", 0.5637, 0.4519, 0.6047], ["O", 0.1905, 0.1366, 0.3064], ["O", 0.6456, 0.4771, 0.7476], ["O", 0.9408, 0.2089, 0.6415], ["O", 0.4053, 0.933, 0.3303], ["O", 0.8686, 0.759, 0.681], ["O", 0.6851, 0.9845, 0.6948], ["O", 0.4268, 0.2162, 0.3502], ["O", 0.9415, 0.0395, 0.7278], ["O", 0.6728, 0.2975, 0.5122], ["O", 0.0957, 0.965, 0.7853], ["O", 0.5086, 0.7586, 0.6478], ["Hf", 0.0342, 0.4063, 0.6059], ["Hf", 0.1053, 0.2563, 0.472], ["O", 0.6371, 0.6436, 0.5813], ["O", 0.6103, 0.0969, 0.6029], ["O", 0.4813, 0.6591, 0.4797], ["Hf", 0.3924, 0.6313, 0.4022], ["O", 0.8243, 0.6377, 0.521], ["Mg", 0.1388, 0.0827, 0.7113], ["Hf", 0.6624, 0.5611, 0.3598], ["Hf", 0.1599, 0.945, 0.6079], ["O", 0.2972, 0.604, 0.26], ["Hf", 0.2013, 0.3647, 0.7937], ["O", 0.123, 0.097, 0.6328], ["Hf", 0.7966, 0.2263, 0.5189], ["O", 0.6311, 0.1353, 0.3652], ["O", 0.8965, 0.9483, 0.2564], ["O", 0.4154, 0.9332, 0.6922], ["O", 0.8593, 0.6213, 0.2388], ["Hf", 0.8416, 0.7308, 0.5973], ["Hf", 0.1028, 0.5602, 0.7484], ["O", 0.2849, 0.6218, 0.7097], ["O", 0.7147, 0.9292, 0.4054], ["O", 0.0317, 0.8649, 0.4585], ["O", 0.4238, 0.4588, 0.79], ["Hf", 0.3048, 0.292, 0.3609], ["Mg", 0.4388, 0.0157, 0.546], ["Hf", 0.4563, 0.7986, 0.7232], ["O", 0.4341, 0.093, 0.2539], ["Mg", 0.5183, 0.2975, 0.4772], ["O", 0.1356, 0.3105, 0.3485], ["Hf", 0.9653, 0.02, 0.8164], ["O", 0.8623, 0.6259, 0.3421], ["O", 0.7635, 0.5287, 0.6268], ["Hf", 0.8632, 0.1825, 0.7174], ["Mg", 0.4103, 0.7827, 0.293], ["Hf", 0.6366, 0.9345, 0.6096], ["O", 0.6481, 0.3967, 0.3178], ["O", 0.5941, 0.7437, 0.7516], ["O", 0.7737, 0.0413, 0.5467], ["O", 0.9111, 0.414, 0.5553], ["O", 0.2149, 0.4579, 0.4532], ["O", 0.1427, 0.9092, 0.6891], ["O", 0.0195, 0.2611, 0.5448], ["O", 0.9246, 0.3037, 0.4518], ["O", 0.914, 0.905, 0.3541], ["Hf", 0.2158, 0.0367, 0.4678], ["Hf", 0.9787, 0.0808, 0.5834], ["Hf", 0.6351, 0.6138, 0.4925], ["O", 0.427, 0.8862, 0.7926], ["O", 0.7259, 0.2472, 0.7081], ["O", 0.1752, 0.6574, 0.4884], ["Hf", 0.9984, 0.7813, 0.7448], ["O", 0.7166, 0.7016, 0.4175], ["O", 0.6593, 0.6363, 0.8717], ["Hf", 0.462, 0.0123, 0.4083], ["O", 0.9525, 0.5785, 0.4473], ["O", 0.9779, 0.4697, 0.6736], ["O", 0.4206, 0.1023, 0.4764], ["O", 0.4439, 0.491, 0.3701], ["O", 0.9837, 0.908, 0.5659], ["Hf", 0.1167, 0.4544, 0.2957], ["H", 0.8307, 0.266, 0.2417], ["H", 0.2985, 0.5927, 0.2212], ["H", 0.9209, 0.6283, 0.2104], ["H", 0.5563, 0.3112, 0.3282], ["H", 0.3959, 0.8372, 0.8262], ["H", 0.8973, 0.9648, 0.919], ["H", 0.7551, 0.0782, 0.8244], ["H", 0.731, 0.722, 0.8852]]}, "structure_after_r2scan": {"lattice_angstrom": [[11.46, 0.0, 0.0], [-5.73, 9.924, 0.0], [0.0, 0.0, 24.647]], "sites_fractional": [["Mo", 0.2313, 0.6316, 0.0677], ["Se", 0.8982, 0.2983, 0.9999], ["Se", 0.8985, 0.2985, 0.1347], ["Mo", 0.3978, 0.9648, 0.068], ["Se", 0.0651, 0.6317, 1.0], ["Se", 0.0646, 0.6326, 0.1345], ["Mo", 0.2315, 0.1316, 0.0676], ["Se", 0.8971, 0.7965, 0.0004], ["Se", 0.8987, 0.8003, 0.1344], ["Mo", 0.3986, 0.465, 0.068], ["Se", 0.0653, 0.1322, 0.9999], ["Se", 0.0644, 0.1312, 0.135], ["Mo", 0.5649, 0.798, 0.0685], ["Se", 0.2321, 0.4652, 0.0004], ["Se", 0.2309, 0.4639, 0.1348], ["Mo", 0.5641, 0.2973, 0.0676], ["Se", 0.2322, 0.9655, 0.0001], ["Se", 0.231, 0.965, 0.1354], ["Mo", 0.7307, 0.6308, 0.0681], ["Se", 0.3981, 0.2986, 0.0003], ["Se", 0.3979, 0.2975, 0.1355], ["Mo", 0.898, 0.9654, 0.0672], ["Se", 0.5646, 0.6318, 0.0008], ["Se", 0.565, 0.6313, 0.1361], ["Mo", 0.7317, 0.1314, 0.0674], ["Se", 0.3984, 0.7981, 0.0008], ["Se", 0.3977, 0.7983, 0.1358], ["Mo", 0.8976, 0.4648, 0.0674], ["Se", 0.5642, 0.1309, 0.0002], ["Se", 0.5657, 0.1311, 0.135], ["Mo", 0.0654, 0.7991, 0.0672], ["Se", 0.7305, 0.4646, 0.0001], ["Se", 0.7297, 0.4627, 0.1348], ["Mo", 0.0646, 0.2979, 0.0675], ["Se", 0.7295, 0.9639, 0.0003], ["Se", 0.7328, 0.9658, 0.1354], ["O", 0.8151, 0.797, 0.7793], ["Hf", 0.6104, 0.6173, 0.7944], ["O", 0.5474, 0.3285, 0.663], ["O", 0.3718, 0.1533, 0.7301], ["Hf", 0.8443, 0.476, 0.2954], ["O", 0.8991, 0.5759, 0.7507], ["Mg", 0.2827, 0.9519, 0.7537], ["Mg", 0.7896, 0.1421, 0.397], ["O", 0.0018, 0.507, 0.2518], ["O", 0.0141, 0.3408, 0.7493], ["O", 0.5004, 0.7538, 0.3388], ["O", 0.3513, 0.0754, 0.6092], ["O", 0.8, 0.0802, 0.7966], ["O", 0.2502, 0.9823, 0.3942], ["Hf", 0.7014, 0.8909, 0.3181], ["Hf", 0.8634, 0.8965, 0.4317], ["Hf", 0.7673, 0.4511, 0.6947], ["O", 0.14, 0.758, 0.764], ["Hf", 0.7617, 0.8702, 0.7083], ["O", 0.2114, 0.526, 0.5892], ["O", 0.05, 0.2914, 0.2516], ["O", 0.2207, 0.2815, 0.73], ["O", 0.1189, 0.1302, 0.5186], ["O", 0.6423, 0.0848, 0.4613], ["O", 0.1067, 0.8739, 0.2802], ["Hf", 0.5999, 0.8943, 0.4786], ["Hf", 0.4206, 0.3504, 0.7245], ["O", 0.6246, 0.4685, 0.4381], ["O", 0.7861, 0.9072, 0.6245], ["O", 0.9504, 0.435, 0.3515], ["Hf", 0.0017, 0.1322, 0.2946], ["O", 0.0853, 0.2072, 0.8374], ["Mg", 0.7764, 0.4751, 0.4848], ["O", 0.4305, 0.8433, 0.4293], ["Mg", 0.2874, 0.6139, 0.5184], ["O", 0.6942, 0.7117, 0.3026], ["Mg", 0.3447, 0.5806, 0.6453], ["O", 0.7312, 0.8313, 0.5004], ["O", 0.2087, 0.5967, 0.3669], ["Hf", 0.2748, 0.027, 0.3083], ["Hf", 0.5802, 0.1024, 0.2827], ["O", 0.8275, 0.1021, 0.3239], ["O", 0.5913, 0.9398, 0.2637], ["O", 0.8689, 0.9223, 0.8833], ["O", 0.1703, 0.5321, 0.811], ["Hf", 0.0531, 0.5094, 0.4263], ["Hf", 0.4959, 0.1304, 0.6663], ["O", 0.7481, 0.2804, 0.2553], ["Hf", 0.0333, 0.7296, 0.508], ["O", 0.4882, 0.4196, 0.5286], ["Hf", 0.911, 0.7986, 0.2882], ["O", 0.2521, 0.2325, 0.4359], ["O", 0.0188, 0.7382, 0.5917], ["O", 0.4824, 0.8729, 0.5454], ["O", 0.9382, 0.0973, 0.4369], ["O", 0.2084, 0.919, 0.5283], ["O", 0.42, 0.4625, 0.6585], ["Hf", 0.5471, 0.4578, 0.6042], ["O", 0.1893, 0.1487, 0.3047], ["O", 0.6308, 0.4856, 0.7466], ["O", 0.9234, 0.2116, 0.6406], ["O", 0.397, 0.9403, 0.3267], ["O", 0.8517, 0.762, 0.6805], ["O", 0.6717, 0.9898, 0.6947], ["O", 0.4178, 0.2158, 0.3554], ["O", 0.9276, 0.0449, 0.7272], ["O", 0.6586, 0.2974, 0.511], ["O", 0.0828, 0.9714, 0.7843], ["O", 0.4922, 0.7674, 0.6472], ["Hf", 0.0164, 0.4068, 0.6045], ["Hf", 0.0914, 0.2585, 0.469], ["O", 0.6209, 0.6484, 0.5798], ["O", 0.5959, 0.1025, 0.6046], ["O", 0.4689, 0.6622, 0.4758], ["Hf", 0.3878, 0.6459, 0.3973], ["O", 0.8103, 0.6428, 0.5207], ["Mg", 0.129, 0.0903, 0.7109], ["Hf", 0.6533, 0.5652, 0.3596], ["Hf", 0.1448, 0.9502, 0.6072], ["O", 0.284, 0.6043, 0.2612], ["Hf", 0.184, 0.3698, 0.7935], ["O", 0.1086, 0.1022, 0.6317], ["Hf", 0.7847, 0.2289, 0.5162], ["O", 0.6221, 0.1413, 0.3615], ["O", 0.8838, 0.9506, 0.2561], ["O", 0.4027, 0.9437, 0.6951], ["O", 0.8609, 0.6275, 0.2383], ["Hf", 0.8258, 0.7368, 0.5969], ["Hf", 0.0868, 0.5653, 0.7474], ["O", 0.2698, 0.6302, 0.7091], ["O", 0.6991, 0.9251, 0.4019], ["O", 0.0188, 0.8698, 0.4575], ["O", 0.4081, 0.4648, 0.7903], ["Hf", 0.2991, 0.2981, 0.3608], ["Mg", 0.4216, 0.016, 0.5458], ["Hf", 0.4427, 0.8062, 0.7231], ["O", 0.4234, 0.1057, 0.2527], ["Mg", 0.5055, 0.2998, 0.476], ["O", 0.1216, 0.3077, 0.3554], ["Hf", 0.9511, 0.0235, 0.8161], ["O", 0.8518, 0.6297, 0.3414], ["O", 0.7465, 0.5335, 0.6258], ["Hf", 0.8471, 0.187, 0.7166], ["Mg", 0.4022, 0.7925, 0.2853], ["Hf", 0.6236, 0.9417, 0.6084], ["O", 0.638, 0.3992, 0.318], ["O", 0.5788, 0.7485, 0.7507], ["O", 0.7622, 0.0477, 0.5461], ["O", 0.8984, 0.4199, 0.5526], ["O", 0.2009, 0.4651, 0.4594], ["O", 0.1257, 0.9122, 0.6879], ["O", 0.0053, 0.2648, 0.5428], ["O", 0.9135, 0.3101, 0.4502], ["O", 0.9136, 0.9166, 0.3535], ["Hf", 0.2037, 0.0388, 0.4659], ["Hf", 0.9646, 0.0851, 0.5815], ["Hf", 0.622, 0.6176, 0.4914], ["O", 0.4117, 0.8888, 0.7938], ["O", 0.7091, 0.2521, 0.7082], ["O", 0.1601, 0.6624, 0.4887], ["Hf", 0.9834, 0.7864, 0.7441], ["O", 0.7085, 0.7048, 0.417], ["O", 0.6558, 0.6434, 0.8705], ["Hf", 0.453, 0.0215, 0.405], ["O", 0.9379, 0.5835, 0.4468], ["O", 0.9597, 0.4714, 0.6718], ["O", 0.4082, 0.1032, 0.4751], ["O", 0.4355, 0.4981, 0.3682], ["O", 0.9686, 0.9125, 0.5647], ["Hf", 0.1054, 0.4545, 0.2982], ["H", 0.8208, 0.2754, 0.2371], ["H", 0.2834, 0.5834, 0.2231], ["H", 0.9314, 0.6371, 0.2139], ["H", 0.55, 0.3147, 0.3302], ["H", 0.3854, 0.8417, 0.8279], ["H", 0.8901, 0.9607, 0.9191], ["H", 0.742, 0.0845, 0.8237], ["H", 0.7282, 0.7307, 0.883]]}, "definitions": "The barrier for holes is the channel's valence edge less the insulator's, and that for electrons is the insulator's conduction edge less the channel's. By our own rule, the glass's valence edge passes over one filled level for every 20 anions, which in oxides usually puts it 0.2 to 0.7 eV under the highest, and with nitrogen can put it further. Its conduction edge passes over up to as many empty levels that are spread over fewer than ten atoms.", "run_times": ["r²SCAN and HSE06 on the channel in our DFT code, 2 runs (3 to 12 atoms): 10 to 58 s each on 16 vCPUs (AMD EPYC).", "melt, quench and vibrations of the glass with PET-MAD, 6 runs (98 atoms): 1,162 to 2,651 s each on 4 vCPUs (AMD EPYC, Intel Xeon).", "r²SCAN relaxation of the glass in our DFT code, 6 runs (98 atoms): 187 to 298 s each on 16 vCPUs (AMD EPYC).", "levels of the glass in our DFT code, once with HSE06 and twice with dielectric-dependent PBE0, 6 runs (98 atoms): 358 to 426 s each on 16 vCPUs (AMD EPYC).", "melt and quench of the film with PET-MAD, 16 runs (138 atoms): 1,072 to 2,748 s each on 4 vCPUs (AMD EPYC, Intel Xeon).", "relaxation of the sheet on the film with PET-MAD and D3, 16 runs (174 atoms): 331 to 861 s each on 4 vCPUs (AMD EPYC, Intel Xeon).", "r²SCAN+rVV10 relaxation of the stack in our DFT code, 16 runs (174 atoms): 94 to 286 s each on 16 vCPUs (AMD EPYC, Intel Xeon)."]}